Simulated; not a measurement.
{"formula": "Li2BiPuO6", "space_group": "R-3", "property": "band gap", "method": {"name": "HSE06, without phonons or spin–orbit coupling", "program": "dft", "known_error": "We have no test on such magnets, and in our tests on four magnetic dioxides of actinides HSE06 missed the measured gap by 0.3 eV on average."}, "notes": ["Whether the gap is direct is judged in the zone of the magnetic cell, which is twice as large as the crystal's primitive cell and folds its bands.", "Spin–orbit coupling, which is left out, splits a partly filled f shell, and may change this gap markedly.", "The remaining notes are on the crystal's structure and ground state.", "A partly filled 5f shell has several states in r²SCAN, and a calculation can end in one that is up to 0.1 eV per atom above the lowest, with another gap and another ranking of the magnetic orders.", "r²SCAN puts the filled 5f levels of plutonium too high and the empty ones too low, so the real gap may be much wider than r²SCAN's, as it was by 1.5 to 2 eV in our tests of three dioxides.", "r²SCAN can choose the wrong magnetic order, or give one to a crystal that really has none."], "caution": "The crystal's structure or ground state is in some doubt; see the notes after the results.", "values": {"band_gap_eV": 2.11, "gap_type": "direct", "least_direct_gap_eV": 2.11, "band_gap_with_spin_orbit_eV": null}, "structure": {"cell": {"a": 5.327, "c": 15.765}, "sites": [["Li", "6c", 0, 0, 0.2008], ["Bi", "3a", 0, 0, 0], ["Pu", "3b", 0, 0, 0.5], ["O", "18f", 0.0136, 0.3613, 0.2374]], "relaxed_in": "r²SCAN", "starting_structure": "a calculated one from the Alexandria database"}, "ground_state": {"method": "r²SCAN", "program": "dft", "energy_above_hull_meV_per_atom": 42, "band_gap_eV": 1.28, "band_gap_with_spin_orbit_eV": 1.05, "magnetic_order": "antiferromagnetic"}, "notes_on_the_results": {"notes": ["HSE06 with spin–orbit coupling isn't set up here for magnets. The change that the coupling makes in r²SCAN would leave a gap of 1.87 eV, but what it does to this partly filled shell there needn't hold in HSE06.", "The remaining notes are on the crystal's structure and ground state.", "The ground state's moments on plutonium are the spins alone, without the orbital moments that spin–orbit coupling brings. The real moments on plutonium, and their order, may be quite different, or they may vanish."]}, "run_times": {"this_property": ["HSE06 single point with band energies, 2 runs (20 atoms, 32 k-points, bands at 1 k-point, spin-polarised): 2.1 to 3.2 min each on 16 vCPUs (Intel Xeon).", "PBEsol+U single point, 2 runs (20 atoms, 16 k-points, spin-polarised): 11 to 14 s each on 4 vCPUs (Intel Xeon).", "PBEsol+U search for the lowest filling of the orbitals (20 atoms, 16 k-points, spin-polarised, light settings): 14 s on 4 vCPUs (Intel Xeon).", "Together these used 88 vCPU-minutes."]}}